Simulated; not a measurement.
{"series": "surface segregation, as the face changes (dopant: O; its sublattice: anion sites; crystal: GaAs; cover: none)", "what_changes": "the face", "about": "These values are gathered from the members' own records, and the series may have further members that aren't given here. A pair of members is compared in the methods that have both. The methods disagree on it if two put it in opposite orders, each by more than any stated margin, and it's otherwise too close to tell if one is within that margin. Signs are counted likewise. A percentage is null where the mean size is within the margin. Agreement between methods doesn't show that they're right.", "quantities": [{"quantity": "the segregation energy from a deep layer to the lowest site in the outermost layer of the atoms that it replaces, with any cover left in place, in eV", "methods_and_checks": ["Plane-wave PAW DFT on slabs in the DFT code, with no zero-point terms. The structures were relaxed with r²SCAN+rVV10, and any other method is a single point on those. This sort of step missed our check against measurements. Against 6 measured segregation enthalpies on Si(001) and Ge(001), r²SCAN+rVV10 was off by 0.29 eV on average (53% of their mean size), and too low in 4. On the same structures the error was 0.30 eV (53%) in HSE06-D3(BJ), 0.26 eV (47%) in rev-vdW-DF2, 0.28 eV (51%) in RPBE. Of 9 differences over 0.3 eV between those cases, r²SCAN+rVV10 had the right sign in 8, and was off by 0.39 eV (72%) on average. The references are all one laboratory's, from growth that may not have reached equilibrium, and no compound was checked. RPBE has no dispersion term, so can put a state that dispersion binds, as it does a large adsorbed molecule, far too high. The methods' agreement is therefore also counted without it. "], "members": [{"member": "(001)-c(4×4)β", "note": "Its own record lists a doubt.", "r²SCAN+rVV10": 0.14, "HSE06-D3(BJ)": -0.01, "rev-vdW-DF2": 0.32, "RPBE": 0.27}, {"member": "(001)-β2(2×4)", "note": "Its own record lists a doubt.", "r²SCAN+rVV10": -0.49, "HSE06-D3(BJ)": -0.7, "rev-vdW-DF2": -0.33, "RPBE": -0.21}, {"member": "(110)", "note": "Its own record lists a doubt.", "r²SCAN+rVV10": -1.15, "HSE06-D3(BJ)": -1.37, "rev-vdW-DF2": -0.94, "RPBE": -0.85}, {"member": "(111)A-2×2", "note": "Its own record lists a doubt.", "r²SCAN+rVV10": -1.14, "HSE06-D3(BJ)": -1.23, "rev-vdW-DF2": -0.91, "RPBE": -1.03}, {"member": "(111)B-2×2", "note": "Its own record lists a doubt.", "r²SCAN+rVV10": 0.06, "HSE06-D3(BJ)": -0.24, "rev-vdW-DF2": 0.47, "RPBE": 0.58}], "agreement": {"margin": 0.03, "all methods but RPBE": {"on_each_member's_sign": {"agree": 3, "disagree": 1, "too_close_to_tell": 1}, "on_each_pair's_order": {"agree": 8, "disagree": 1, "too_close_to_tell": 1}}, "all methods": {"on_each_member's_sign": {"agree": 3, "disagree": 1, "too_close_to_tell": 1}, "on_each_pair's_order": {"agree": 8, "disagree": 2}}, "HSE06-D3(BJ) against r²SCAN+rVV10": {"on_each_member's_sign": {"agree": 3, "disagree": 1, "too_close_to_tell": 1}, "on_each_pair's_order": {"agree": 9, "disagree": 0, "too_close_to_tell": 1}, "mean_difference": -0.194, "mean_absolute_difference_as_percent_of_the_mean_size": 32.6, "mean_absolute_difference_in_changes_between_members_as_percent_of_their_mean_size": 13.0}, "rev-vdW-DF2 against r²SCAN+rVV10": {"on_each_member's_sign": {"agree": 5, "disagree": 0}, "on_each_pair's_order": {"agree": 8, "disagree": 1, "too_close_to_tell": 1}, "mean_difference": 0.238, "mean_absolute_difference_as_percent_of_the_mean_size": 39.9, "mean_absolute_difference_in_changes_between_members_as_percent_of_their_mean_size": 14.6}, "RPBE against r²SCAN+rVV10": {"on_each_member's_sign": {"agree": 5, "disagree": 0}, "on_each_pair's_order": {"agree": 8, "disagree": 1, "too_close_to_tell": 1}, "mean_difference": 0.268, "mean_absolute_difference_as_percent_of_the_mean_size": 45.0, "mean_absolute_difference_in_changes_between_members_as_percent_of_their_mean_size": 26.2}}}, {"quantity": "the segregation energy from a deep layer to the lowest site in the second outermost layer of the atoms that it replaces, with any cover left in place, in eV", "methods_and_checks": ["Plane-wave PAW DFT on slabs in the DFT code, with no zero-point terms. The structures were relaxed with r²SCAN+rVV10, and any other method is a single point on those. This sort of step missed our check against measurements. Against 6 measured segregation enthalpies on Si(001) and Ge(001), r²SCAN+rVV10 was off by 0.29 eV on average (53% of their mean size), and too low in 4. On the same structures the error was 0.30 eV (53%) in HSE06-D3(BJ), 0.26 eV (47%) in rev-vdW-DF2, 0.28 eV (51%) in RPBE. Of 9 differences over 0.3 eV between those cases, r²SCAN+rVV10 had the right sign in 8, and was off by 0.39 eV (72%) on average. The references are all one laboratory's, from growth that may not have reached equilibrium, and no compound was checked. RPBE has no dispersion term, so can put a state that dispersion binds, as it does a large adsorbed molecule, far too high. The methods' agreement is therefore also counted without it. "], "members": [{"member": "(001)-c(4×4)β", "note": "Its own record lists a doubt.", "r²SCAN+rVV10": -1.15, "HSE06-D3(BJ)": -1.32, "rev-vdW-DF2": -0.81, "RPBE": -0.96}, {"member": "(001)-β2(2×4)", "note": "Its own record lists a doubt.", "r²SCAN+rVV10": -1.25, "HSE06-D3(BJ)": -1.44, "rev-vdW-DF2": -0.82, "RPBE": -0.95}, {"member": "(110)", "note": "Its own record lists a doubt.", "r²SCAN+rVV10": -0.54, "HSE06-D3(BJ)": -0.65, "rev-vdW-DF2": -0.36, "RPBE": -0.29}, {"member": "(111)A-2×2", "note": "Its own record lists a doubt.", "r²SCAN+rVV10": 0.01, "HSE06-D3(BJ)": 0.0, "rev-vdW-DF2": 0.01, "RPBE": -0.03}, {"member": "(111)B-2×2", "note": "Its own record lists a doubt.", "r²SCAN+rVV10": -0.79, "HSE06-D3(BJ)": -0.89, "rev-vdW-DF2": -0.71, "RPBE": -0.68}], "agreement": {"margin": 0.03, "all methods but RPBE": {"on_each_member's_sign": {"agree": 4, "disagree": 0, "too_close_to_tell": 1}, "on_each_pair's_order": {"agree": 9, "disagree": 0, "too_close_to_tell": 1}}, "all methods": {"on_each_member's_sign": {"agree": 4, "disagree": 0, "too_close_to_tell": 1}, "on_each_pair's_order": {"agree": 9, "disagree": 0, "too_close_to_tell": 1}}, "HSE06-D3(BJ) against r²SCAN+rVV10": {"on_each_member's_sign": {"agree": 4, "disagree": 0, "too_close_to_tell": 1}, "on_each_pair's_order": {"agree": 10, "disagree": 0}, "mean_difference": -0.116, "mean_absolute_difference_as_percent_of_the_mean_size": 15.5, "mean_absolute_difference_in_changes_between_members_as_percent_of_their_mean_size": 13.7}, "rev-vdW-DF2 against r²SCAN+rVV10": {"on_each_member's_sign": {"agree": 4, "disagree": 0, "too_close_to_tell": 1}, "on_each_pair's_order": {"agree": 9, "disagree": 0, "too_close_to_tell": 1}, "mean_difference": 0.206, "mean_absolute_difference_as_percent_of_the_mean_size": 27.5, "mean_absolute_difference_in_changes_between_members_as_percent_of_their_mean_size": 35.8}, "RPBE against r²SCAN+rVV10": {"on_each_member's_sign": {"agree": 4, "disagree": 0, "too_close_to_tell": 1}, "on_each_pair's_order": {"agree": 9, "disagree": 0, "too_close_to_tell": 1}, "mean_difference": 0.162, "mean_absolute_difference_as_percent_of_the_mean_size": 23.8, "mean_absolute_difference_in_changes_between_members_as_percent_of_their_mean_size": 26.2}}}]}